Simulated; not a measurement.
{"formula": "Rb2AgAmBr6", "space_group": "C2/m", "property": "band gap", "method": {"name": "HSE06, without phonons or spin–orbit coupling", "program": "our DFT code", "known_error": "We have no test on such magnets, and in our tests on four magnetic dioxides of actinides HSE06 missed the measured gap by 0.3 eV on average."}, "notes": ["With americium this gap may depend on the code: in our one test, of its diiodide, VASP's was 0.4 eV narrower than our DFT code's.", "HSE06 with spin–orbit coupling isn't set up here for magnets.", "Spin–orbit coupling, which is left out, splits a partly filled f shell, and may change this gap markedly.", "Coordinates of k are in the reciprocal axes of the conventional cell.", "The remaining notes are on the crystal's structure and ground state.", "Nearly all the compounds of Am from which the hull is built are copies of like elements' compounds, so a missing competing phase is likelier than usual.", "A partly filled 5f shell has several states in r²SCAN, and a calculation can end in one that is up to 0.1 eV per atom above the lowest, with another gap and another ranking of the magnetic orders. An order of the 5f electrons can distort a crystal far more here than it really does: in our tests it strained a cubic one by 3.5%. In our tests against measurement, r²SCAN bound trivalent americium too weakly, by about 0.8 eV for each Am atom, and tetravalent by 0.4. So it can make americium divalent where it really isn't.", "The ground state's moments on americium are the spins alone, without the orbital moments that spin–orbit coupling brings. In trivalent americium, the usual kind, the orbital moment cancels the spin, so americium may really have no moment.", "r²SCAN puts the filled 5f levels of americium too high and the empty ones too low, so the real gap may be much wider than r²SCAN's, as it was by 1.5 to 2 eV in our tests of three dioxides.", "The ground state's two gaps alone don't show whether spin–orbit coupling has inverted the bands.", "r²SCAN+rVV10 can choose the wrong magnetic order, or give one to a crystal that really has none."], "caution": "The crystal's structure or ground state is in some doubt; see the notes after the results.", "values": {"band_gap_eV": 1.92, "gap_type": "direct", "valence_top_at": "zone-boundary point k = (1, 0, −0.5)", "conduction_bottom_at": "zone-boundary point k = (1, 0, −0.5)", "least_direct_gap_eV": 1.92, "band_gap_with_spin_orbit_eV": null}, "structure": {"cell": {"a": 13.36, "b": 7.833, "c": 8.035, "beta": 125.54}, "sites": [["Rb", "4i", 0.2492, 0, 0.7393], ["Ag", "2a", 0, 0, 0], ["Am", "2d", 0, 0.5, 0.5], ["Br", "4i", 0.2493, 0, 0.1604], ["Br", "8j", 0.045, 0.2451, 0.2966]], "relaxed_in": "r²SCAN+rVV10", "starting_structure": "a guess, made by putting other elements into another crystal's structure, with its cell estimated from like compounds, by learned potentials and a fit to DFT's volumes"}, "ground_state": {"method": "r²SCAN+rVV10", "program": "our DFT code", "energy_above_hull_meV_per_atom": 42, "band_gap_eV": 0.21, "band_gap_with_spin_orbit_eV": 0.18, "magnetic_order": "ferromagnetic", "kind_of_order_is_decided_in_this_method": false}, "notes_on_the_results": {"notes": ["Both edges belong to the majority spin.", "The remaining notes are on the crystal's structure and ground state.", "The crystal's relaxation began in space group Fm-3m with 10 atoms in the primitive cell, and didn't keep that symmetry.", "The magnetic order is undecided, since an order that lay near or below parallel spins in rougher runs has no final run on this structure."]}, "run_times": {"this_property": ["Our DFT code, HSE06 single point with band energies, 2 runs (10 atoms, 3×3×3 k-mesh, bands at 6 k-points, spin-polarised): 7.4 to 9.0 min each on 16 vCPUs (Intel Xeon).", "Our DFT code, PBEsol+U single point, 3 runs (10 atoms, 2×2×2 k-mesh, spin-polarised): 20 to 63 s each on 4 vCPUs (Intel Xeon), summing to 1.8 min.", "Our DFT code, PBEsol+U search for the lowest filling of the orbitals (10 atoms, 2×2×2 k-mesh, spin-polarised, light settings): 2.7 min on 4 vCPUs (Intel Xeon).", "Together these used 4.7 vCPU-hours."]}}